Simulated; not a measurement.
{"formula": "La2NbN3", "space_group": "C2/c", "property": "band gap", "method": {"name": "HSE06, without phonons or spin–orbit coupling", "program": "dft", "known_error": "In our tests HSE06 closed several narrow gaps, of up to 0.3 eV, and an optical one of 0.75 eV. A zero can also be false where the real crystal has a lower symmetry."}, "notes": ["The calculation keeps the crystal's symmetry, so it could miss a gap that needs orbitals or charges to order, or atoms to pair."], "values": {"band_gap_eV": 0.0}, "structure": {"cell": {"a": 5.606, "b": 11.32, "c": 12.595, "beta": 94.69}, "sites": [["La", "8f", 0.2173, 0.1988, 0.3592], ["La", "8f", 0.2306, 0.1133, 0.9225], ["Nb", "8f", 0.2063, 0.4968, 0.8289], ["N", "4e", 0, 0.0061, 0.25], ["N", "4e", 0, 0.3616, 0.25], ["N", "8f", 0.1964, 0.3312, 0.8841], ["N", "8f", 0.2371, 0.0998, 0.5435]], "relaxed_in": "r²SCAN", "starting_structure": "a calculated one from the Alexandria database"}, "ground_state": {"method": "r²SCAN", "program": "dft", "energy_above_hull_meV_per_atom": 21, "band_gap_eV": 0.0, "magnetic_order": "none"}, "run_times": {"this_property": ["HSE06 single point with band energies (24 atoms, 48 k-points, bands at 6 k-points): 45 s on 32 vCPUs (AMD EPYC).", "HSE06 single point (24 atoms, 48 k-points): 36 s on 32 vCPUs (AMD EPYC).", "Together these used 43 vCPU-minutes."]}}